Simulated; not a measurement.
{"formula": "Sc4Pd5Pt4", "space_group": "I4/m", "property": "optical response and colour of a metal", "method": {"name": "r²SCAN", "program": "dft", "known_error": "In our tests on 21 metals, its reflectance near 633 nm missed the measured one by 4 percentage points in the median, but by 19 to 28 in copper, TiN and AuAl₂, and in an earlier test by 38 in VN."}, "notes": ["The spectrum is that of independent particles, without local fields or spin–orbit coupling. The free electrons' damping isn't calculated, but taken as 0.1 eV. The transitions between bands are smeared by 0.1 eV, and their lifetimes, which would smooth peaks and dips, are left out.", "A reflectance is a flat surface's at normal incidence, and the colour is that of its mirror reflection in daylight. They and ε are means over polarisations. The film is free-standing and has that mean ε, and the sunlight is AM1.5G. The sphere is far smaller than the wavelength, and a value for a range is a mean over photon energy. The dip is the lowest clear local minimum from 390 to 750 nm, and its place is only rough.", "The lowest plasmon is taken as the first energy at which ε₁ rises through zero with an ε₂ under 2, or under 5 if that zero is sharp. The strongest peak of energy loss can lie far higher. Over 8 eV ε₁ often grazes zero, so the plasmon can be many eV wide, and another zero could have counted. Its energy hasn't been tested against measurement."], "structure": {"cell": {"a": 10.234, "c": 4.037}, "sites": [["Sc", "8h", 0.1314, 0.2296, 0], ["Pd", "2a", 0, 0, 0], ["Pd", "8h", 0.3109, 0.4495, 0], ["Pt", "8h", 0.0886, 0.6174, 0]], "relaxed_in": "r²SCAN", "starting_structure": "a calculated one from the Alexandria database"}, "values": {"unscreened_plasma_energy_of_free_electrons_eV": 3.39, "polarisation_of_plasmon_and_onset": "none, as they are those of the mean ε", "lowest_plasmon_eV": 10.99, "interband_onset_eV": null, "reflectance_percent": {"450 nm": 53, "550 nm": 50, "633 nm": 54, "650 nm": 54}, "permittivity_at_633_nm": {"ε1": 3.1, "ε2": 23}, "dip_in_reflectance": {"wavelength_nm": 530, "reflectance_percent": 49}, "interband_ε2": {"0.5 eV": 64, "0.75 eV": 35, "1 eV": 23, "1.25 eV": 27, "1.5 eV": 28, "2 eV": 22, "3 eV": 16, "5 eV": 9.3}, "colour_CIELAB": {"L*": 77, "a*": 4, "b*": -2, "C*": 4}, "sunlight_absorbed_by_an_opaque_piece_percent": 44, "daylight_through_a_10_nm_film_percent": 23, "width_of_hyperbolic_range_eV": 0.0, "absorption_of_a_small_sphere_in_water_um2_per_um3": {"400 to 700 nm": 13, "700 to 1350 nm": 4.9}, "mean_interband_ε2_from_800_to_2500_nm": 32}, "ground_state": {"method": "r²SCAN", "program": "dft", "energy_above_hull_meV_per_atom": 82, "magnetic_order": "none"}, "notes_on_the_results": {"notes": ["The free electrons' plasma energy is 3.39 eV (3.4 across c and 3.5 along c). The mean ε₁ first rises through zero at 0.96 eV, but with an ε₂ of 24 that is too damped to count as a plasmon. The lowest zero that is sharp, or has little loss, is the plasmon at 10.99 eV.", "The mean ε₂ of the transitions between bands is already over 1 at 0.3 eV, the lowest energy that is looked at, so no onset is given. A clear window, in which it stays under 1 just above the plasmon, is looked for only where the plasmon lies under 5 eV.", "At 633 nm, by axis, ε is 4.8 + 23i across c and −0.27 + 22i along c. Depending on the polarisation, it reflects 53% across c and 56% along c, a contrast of 3 points.", "The absorption of a small sphere of it in water has no strong, clear peak between 0.5 and 5 eV, but rises to 57 μm² per μm³ by 5 eV. The sphere's plasmon needs ε₁ near −3.5 and a small ε₂.", "From 3.61 eV to 4.02 eV, ε₁ is negative for one polarisation and positive for another, and that is the widest of several such stretches. But to count as hyperbolic it has to be larger in size than ε₂ in both, and no such range is 0.05 eV wide. Within that stretch it comes nearest at 3.81 eV, where ε is 2.3 + 14i across c and −2.4 + 15i along c."]}, "run_times": {"this_property": ["r²SCAN single point with independent-particle optics (13 atoms, 324 k-points, 162-point k-mesh for the optics, 234 bands, k·p interpolation between the k-points): 3.7 min on 4 vCPUs (Intel Xeon)."]}}